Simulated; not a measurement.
{"series": "Permittivity and gap: rutile TiO₂ with n times 1 Ge for Ti, in the lowest arrangement found, stress-free", "what_changes": "the share", "about": "These values are gathered from the members' own records, and the series may have further members that aren't given here. A pair of members is compared in the methods that have both. The methods disagree on it if two put it in opposite orders, each by more than any stated margin, and it's otherwise too close to tell if one is within that margin. Signs are counted likewise. A percentage is null where the mean size is within the margin. Agreement between methods doesn't show that they're right.", "quantities": [{"quantity": "1000 over the mean static permittivity", "methods_and_checks": [{"for": ["n = 0"], "about": "DFT in VASP at 0 K, in small ordered cells, from structures that the learned potential PET-MAD proposed. Each functional has its own relaxations. A ferroelectric cell's permittivity is that of one frozen domain. So a dopant or strain that makes it more polar can lower it here, and yet raise it at room temperature, by bringing the Curie point nearer. No such permittivity has a check against measurements. Of the checks against measurements that bear on such cells, r²SCAN+rVV10 passed 1 and missed 2, as the members' records say. Undoped rutile TiO₂ is much too soft here. Its permittivity in r²SCAN+rVV10 is about 270 along a and 440 along c, against a measured 90 and 167 at room temperature, and 115 and 251 at 4 K (Samara and Peercy). So it probably turns polar too readily with strain or dopants. In PBEsol even the stress-free crystal distorts, by its vibration at (½, ½, ¼), which the real one doesn't."}, {"for": ["n = 1 in 16 formula units, Ti₁₅GeO₃₂", "n = 1 in 8 formula units, Ti₇GeO₁₆"], "about": "DFT in VASP at 0 K, in small ordered cells, from structures that the learned potential PET-MAD proposed. Each functional has its own relaxations. A ferroelectric cell's permittivity is that of one frozen domain. So a dopant or strain that makes it more polar can lower it here, and yet raise it at room temperature, by bringing the Curie point nearer. No such permittivity has a check against measurements. Of the checks against measurements that bear on such cells, r²SCAN+rVV10 passed 1 and missed 3, as the members' records say. It missed the check of changes with doping and alloying. A doped cell is one arrangement in one shape of cell, either of which can decide the sign of a change. Undoped rutile TiO₂ is much too soft here. Its permittivity in r²SCAN+rVV10 is about 270 along a and 440 along c, against a measured 90 and 167 at room temperature, and 115 and 251 at 4 K (Samara and Peercy). So it probably turns polar too readily with strain or dopants. In PBEsol even the stress-free crystal distorts, by its vibration at (½, ½, ¼), which the real one doesn't."}], "members": [{"member": "n = 0", "note": "Its own record lists a doubt.", "r²SCAN+rVV10": 3.1, "PBEsol": 2.1, "LDA": 4.1}, {"member": "n = 1 in 16 formula units, Ti₁₅GeO₃₂", "note": "Its own record lists a doubt.", "r²SCAN+rVV10": 4.7, "PBEsol": 2.3, "LDA": 5.7}, {"member": "n = 1 in 8 formula units, Ti₇GeO₁₆", "r²SCAN+rVV10": 7.3, "PBEsol": 6.2, "LDA": 7.4}], "agreement": {"margin": 0.3, "all methods": {"on_each_member's_sign": {"agree": 3, "disagree": 0}, "on_each_pair's_order": {"agree": 2, "disagree": 0, "too_close_to_tell": 1}}, "PBEsol against r²SCAN+rVV10": {"on_each_member's_sign": {"agree": 3, "disagree": 0}, "on_each_pair's_order": {"agree": 2, "disagree": 0, "too_close_to_tell": 1}, "mean_difference": -1.5, "mean_absolute_difference_as_percent_of_the_mean_size": 29.8, "mean_absolute_difference_in_changes_between_members_as_percent_of_their_mean_size": 33.3}, "LDA against r²SCAN+rVV10": {"on_each_member's_sign": {"agree": 3, "disagree": 0}, "on_each_pair's_order": {"agree": 3, "disagree": 0}, "mean_difference": 0.7, "mean_absolute_difference_as_percent_of_the_mean_size": 13.9, "mean_absolute_difference_in_changes_between_members_as_percent_of_their_mean_size": 21.4}}}, {"quantity": "the permittivity between fields of ±1 MV/cm along the most polarisable axis", "methods_and_checks": [{"for": ["n = 0"], "about": "DFT in VASP at 0 K, in small ordered cells, from structures that the learned potential PET-MAD proposed. Each functional has its own relaxations. Of the checks against measurements that bear on such cells, r²SCAN+rVV10 passed none and missed 1, as the members' records say."}, {"for": ["n = 1 in 16 formula units, Ti₁₅GeO₃₂", "n = 1 in 8 formula units, Ti₇GeO₁₆"], "about": "DFT in VASP at 0 K, in small ordered cells, from structures that the learned potential PET-MAD proposed. Each functional has its own relaxations. Of the checks against measurements that bear on such cells, r²SCAN+rVV10 passed none and missed 1, as the members' records say. A doped cell is one arrangement in one shape of cell, either of which can decide the sign of a change."}], "members": [{"member": "n = 0", "note": "Its own record lists a doubt.", "r²SCAN+rVV10": 304.0, "PBEsol": 415.0, "LDA": 272.0}, {"member": "n = 1 in 16 formula units, Ti₁₅GeO₃₂", "note": "Its own record lists a doubt.", "r²SCAN+rVV10": 220.0, "PBEsol": 291.0, "LDA": 201.0}, {"member": "n = 1 in 8 formula units, Ti₇GeO₁₆", "r²SCAN+rVV10": 142.0, "PBEsol": 171.0, "LDA": 142.0}], "agreement": {"margin": 8.2, "all methods": {"on_each_member's_sign": {"agree": 3, "disagree": 0}, "on_each_pair's_order": {"agree": 3, "disagree": 0}}, "PBEsol against r²SCAN+rVV10": {"on_each_member's_sign": {"agree": 3, "disagree": 0}, "on_each_pair's_order": {"agree": 3, "disagree": 0}, "mean_difference": 70.3, "mean_absolute_difference_as_percent_of_the_mean_size": 31.7, "mean_absolute_difference_in_changes_between_members_as_percent_of_their_mean_size": 50.6}, "LDA against r²SCAN+rVV10": {"on_each_member's_sign": {"agree": 3, "disagree": 0}, "on_each_pair's_order": {"agree": 3, "disagree": 0}, "mean_difference": -17.0, "mean_absolute_difference_as_percent_of_the_mean_size": 7.7, "mean_absolute_difference_in_changes_between_members_as_percent_of_their_mean_size": 19.8}}}, {"quantity": "the gap, in eV", "methods_and_checks": [{"for": ["n = 0"], "about": "DFT in VASP at 0 K, in small ordered cells, from structures that the learned potential PET-MAD proposed. Each functional has its own relaxations, but for the hybrids and any G₀W₀, which are on the r²SCAN+rVV10 structures. Of the checks against measurements that bear on such cells, HSE06 passed 1 and missed none, as the members' records say."}, {"for": ["n = 1 in 16 formula units, Ti₁₅GeO₃₂", "n = 1 in 8 formula units, Ti₇GeO₁₆"], "about": "DFT in VASP at 0 K, in small ordered cells, from structures that the learned potential PET-MAD proposed. Each functional has its own relaxations, but for the hybrids and any G₀W₀, which are on the r²SCAN+rVV10 structures. Of the checks against measurements that bear on such cells, HSE06 passed 1 and missed none, as the members' records say. A doped cell is one arrangement in one shape of cell, either of which can decide the sign of a change."}], "members": [{"member": "n = 0", "note": "Its own record lists a doubt.", "r²SCAN+rVV10": 2.21, "PBEsol": 1.87, "LDA": 1.84, "HSE06": 3.4, "dielectric-dependent hybrid": 3.0, "G₀W₀": 3.56}, {"member": "n = 1 in 16 formula units, Ti₁₅GeO₃₂", "note": "Its own record lists a doubt.", "r²SCAN+rVV10": 2.16, "PBEsol": 1.78, "LDA": 1.75, "HSE06": 3.33, "dielectric-dependent hybrid": 2.97}, {"member": "n = 1 in 8 formula units, Ti₇GeO₁₆", "r²SCAN+rVV10": 2.23, "PBEsol": 1.87, "LDA": 1.8, "HSE06": 3.46, "dielectric-dependent hybrid": 3.13}], "agreement": {"margin": 0.02, "all methods": {"on_each_member's_sign": {"agree": 3, "disagree": 0}, "on_each_pair's_order": {"agree": 2, "disagree": 1}}, "PBEsol against r²SCAN+rVV10": {"on_each_member's_sign": {"agree": 3, "disagree": 0}, "on_each_pair's_order": {"agree": 2, "disagree": 0, "too_close_to_tell": 1}, "mean_difference": -0.36, "mean_absolute_difference_as_percent_of_the_mean_size": 16.4, "mean_absolute_difference_in_changes_between_members_as_percent_of_their_mean_size": 57.1}, "LDA against r²SCAN+rVV10": {"on_each_member's_sign": {"agree": 3, "disagree": 0}, "on_each_pair's_order": {"agree": 2, "disagree": 0, "too_close_to_tell": 1}, "mean_difference": -0.403, "mean_absolute_difference_as_percent_of_the_mean_size": 18.3, "mean_absolute_difference_in_changes_between_members_as_percent_of_their_mean_size": 85.7}, "HSE06 against r²SCAN+rVV10": {"on_each_member's_sign": {"agree": 3, "disagree": 0}, "on_each_pair's_order": {"agree": 2, "disagree": 0, "too_close_to_tell": 1}, "mean_difference": 1.2, "mean_absolute_difference_as_percent_of_the_mean_size": 54.4, "mean_absolute_difference_in_changes_between_members_as_percent_of_their_mean_size": 85.7}, "dielectric-dependent hybrid against r²SCAN+rVV10": {"on_each_member's_sign": {"agree": 3, "disagree": 0}, "on_each_pair's_order": {"agree": 2, "disagree": 0, "too_close_to_tell": 1}, "mean_difference": 0.833, "mean_absolute_difference_as_percent_of_the_mean_size": 37.9, "mean_absolute_difference_in_changes_between_members_as_percent_of_their_mean_size": 157.1}}}]}